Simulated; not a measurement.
{"material": "amorphous Hf₀.₈Nb₀.₂O₂.₁ on GaN", "family": "amorphous insulators on GaN and silicon carbide", "design": {"channel": "GaN", "host": "Hf", "guest": "Nb", "share": 0.2, "nitrogen": 0}, "what": "one periodic stack of amorphous Hf₀.₈Nb₀.₂O₂.₁ and GaN(0001), with two interfaces", "formula": "Ga120Hf24Nb6H18N120O72", "method": "Quenched from the melt with the learned potential PET-MAD, and partly relaxed in r²SCAN with the channel's inner planes held. The barriers use this stack's line-up, HSE06 edges for the channel, and dielectric-dependent PBE0 edges for the vibrating glass. The channel is two mirrored halves, whose backs are capped with hydrogen and face each other across a gap.", "check_against_measurements": {"summary": "Barriers for holes were compared with 18 photoemission values from three groups, mostly of simple oxides on GaN. A change of insulator within one group's values was 0.63 eV off, against 1.03 eV for predicting no change, but among the metal oxides alone it was hardly better than predicting no change. Barriers for electrons failed the same check (1.6 eV off, no better than no change), and oxynitrides, the interface's own dipole and the other properties are unchecked.", "properties": {"barrier for holes": {"bar": "missed, with an error in a change of 0.63 eV, where 0.5 was allowed and predicting no change gives 1.03", "least_change_taken_as_resolved": "0.65 eV"}}, "failed": {"barrier for electrons": "an error in a change of 1.63 eV, against a bar of 0.50 and 1.60 for predicting no change"}}, "known_limit": "Against 12 measured cases on GaN and SiC, ten of this method's conduction edges were within about 0.8 eV, as often high as low. MgO's was about 3 eV too low, and that of an oxide of Al and Ti 1.5 eV too high. So a change in the barrier for electrons between insulators was no better than predicting none.", "caveats": ["By our own rule, a cell is partly crystallised if its cations' strongest Bragg peak is over half a perfect crystal's. Glassy ones have 0.15 to 0.4 of it, and some lie between.", "The hybrid's gaps of these glasses can miss those of real films by about 2 eV either way. Silica's is 9.9 eV against a measured 8.9 (Afanas'ev and Stesmans, 2000), and MgO's barriers on GaN are 2.3 eV for holes and 0.1 for electrons, against a measured 1.2 and 2.8 (Supardan and colleagues, 2019)."], "against_photoemission": "This very pair wasn't compared. In the check's HfO₂ on GaN, the barrier for holes is 0.31 eV above the median of 2 series of measurements (whose values span 1.3 eV). This design may miss by another amount.", "quench_ps": 13.8, "partly_crystallised": false, "strongest_bragg_peak_of_the_cations": 0.367, "barriers_ev": {"electrons": 1.361, "holes": 1.035}, "r2scan_gap_at_one_k_point_ev": 2.427, "largest_force_left_ev_angstrom": 0.07, "structure_from_learned_potential": {"lattice_angstrom": [[9.567, 5.524, 0.0], [-9.567, 5.524, 0.0], [0.0, 0.0, 44.342]], "sites_fractional": [["Ga", 0.9981, 0.4951, 0.63], ["Ga", 0.1619, 0.8321, 0.6302], ["Ga", 0.9912, 0.9987, 0.6339], ["Ga", 0.162, 0.3287, 0.6319], ["Ga", 0.3269, 0.6674, 0.6325], ["Ga", 0.3284, 0.1638, 0.6307], ["Ga", 0.4947, 0.4962, 0.6343], ["Ga", 0.6609, 0.8347, 0.6337], ["Ga", 0.4938, 0.9974, 0.632], ["Ga", 0.6635, 0.3337, 0.6316], ["Ga", 0.8215, 0.6603, 0.6338], ["Ga", 0.8296, 0.167, 0.6334], ["N", 0.1619, 0.6655, 0.6168], ["N", 0.3297, 0.9982, 0.6171], ["N", 0.1592, 0.1611, 0.6178], ["N", 0.3288, 0.4996, 0.6195], ["N", 0.4944, 0.8318, 0.6181], ["N", 0.4959, 0.3325, 0.6178], ["N", 0.6581, 0.6659, 0.6189], ["N", 0.827, 0.9999, 0.6185], ["N", 0.6623, 0.164, 0.6183], ["N", 0.8321, 0.5001, 0.6182], ["N", 0.9904, 0.83, 0.6198], ["N", 0.996, 0.3275, 0.6172], ["Ga", 0.1667, 0.6666, 0.5734], ["Ga", 0.3336, 0.0, 0.5735], ["Ga", 0.1651, 0.1655, 0.574], ["Ga", 0.3333, 0.5002, 0.5748], ["Ga", 0.4997, 0.8332, 0.5743], ["Ga", 0.4997, 0.3337, 0.5741], ["Ga", 0.6652, 0.6667, 0.5748], ["Ga", 0.8324, 0.0001, 0.5746], ["Ga", 0.6665, 0.1661, 0.5743], ["Ga", 0.8332, 0.5005, 0.5741], ["Ga", 0.9979, 0.8329, 0.5748], ["Ga", 0.9993, 0.3318, 0.5736], ["N", 0.0, 0.5, 0.5597], ["N", 0.1667, 0.8333, 0.5597], ["N", 0.0, 0.0, 0.5597], ["N", 0.1667, 0.3333, 0.5597], ["N", 0.3333, 0.6667, 0.5597], ["N", 0.3333, 0.1667, 0.5597], ["N", 0.5, 0.5, 0.5597], ["N", 0.6667, 0.8333, 0.5597], ["N", 0.5, 0.0, 0.5597], ["N", 0.6667, 0.3333, 0.5597], ["N", 0.8333, 0.6667, 0.5597], ["N", 0.8333, 0.1667, 0.5597], ["Ga", 0.0, 0.5, 0.5156], ["Ga", 0.1667, 0.8333, 0.5156], ["Ga", 0.0, 0.0, 0.5156], ["Ga", 0.1667, 0.3333, 0.5156], ["Ga", 0.3333, 0.6667, 0.5156], ["Ga", 0.3333, 0.1667, 0.5156], ["Ga", 0.5, 0.5, 0.5156], ["Ga", 0.6667, 0.8333, 0.5156], ["Ga", 0.5, 0.0, 0.5156], ["Ga", 0.6667, 0.3333, 0.5156], ["Ga", 0.8333, 0.6667, 0.5156], ["Ga", 0.8333, 0.1667, 0.5156], ["N", 0.1667, 0.6667, 0.5012], ["N", 0.3333, 1.0, 0.5012], ["N", 0.1667, 0.1667, 0.5012], ["N", 0.3333, 0.5, 0.5012], ["N", 0.5, 0.8333, 0.5012], ["N", 0.5, 0.3333, 0.5012], ["N", 0.6667, 0.6667, 0.5012], ["N", 0.8333, 1.0, 0.5012], ["N", 0.6667, 0.1667, 0.5012], ["N", 0.8333, 0.5, 0.5012], ["N", 0.0, 0.8333, 0.5012], ["N", 1.0, 0.3333, 0.5012], ["Ga", 0.1667, 0.6667, 0.457], ["Ga", 0.3333, 1.0, 0.457], ["Ga", 0.1667, 0.1667, 0.457], ["Ga", 0.3333, 0.5, 0.457], ["Ga", 0.5, 0.8333, 0.457], ["Ga", 0.5, 0.3333, 0.457], ["Ga", 0.6667, 0.6667, 0.457], ["Ga", 0.8333, 1.0, 0.457], ["Ga", 0.6667, 0.1667, 0.457], ["Ga", 0.8333, 0.5, 0.457], ["Ga", 0.0, 0.8333, 0.457], ["Ga", 1.0, 0.3333, 0.457], ["N", 0.0, 0.5, 0.4426], ["N", 0.1667, 0.8333, 0.4426], ["N", 0.0, 0.0, 0.4426], ["N", 0.1667, 0.3333, 0.4426], ["N", 0.3333, 0.6667, 0.4426], ["N", 0.3333, 0.1667, 0.4426], ["N", 0.5, 0.5, 0.4426], ["N", 0.6667, 0.8333, 0.4426], ["N", 0.5, 0.0, 0.4426], ["N", 0.6667, 0.3333, 0.4426], ["N", 0.8333, 0.6667, 0.4426], ["N", 0.8333, 0.1667, 0.4426], ["Ga", 0.0, 0.5, 0.3985], ["Ga", 0.1667, 0.8333, 0.3985], ["Ga", 0.0, 0.0, 0.3985], ["Ga", 0.1667, 0.3333, 0.3985], ["Ga", 0.3333, 0.6667, 0.3985], ["Ga", 0.3333, 0.1667, 0.3985], ["Ga", 0.5, 0.5, 0.3985], ["Ga", 0.6667, 0.8333, 0.3985], ["Ga", 0.5, 0.0, 0.3985], ["Ga", 0.6667, 0.3333, 0.3985], ["Ga", 0.8333, 0.6667, 0.3985], ["Ga", 0.8333, 0.1667, 0.3985], ["N", 0.1667, 0.6667, 0.384], ["N", 0.3333, 1.0, 0.384], ["N", 0.1667, 0.1667, 0.384], ["N", 0.3333, 0.5, 0.384], ["N", 0.5, 0.8333, 0.384], ["N", 0.5, 0.3333, 0.384], ["N", 0.6667, 0.6667, 0.384], ["N", 0.8333, 1.0, 0.384], ["N", 0.6667, 0.1667, 0.384], ["N", 0.8333, 0.5, 0.384], ["N", 0.0, 0.8333, 0.384], ["N", 1.0, 0.3333, 0.384], ["H", 0.3333, 1.0, 0.361], ["H", 0.1667, 0.1667, 0.361], ["H", 0.3333, 0.5, 0.361], ["H", 0.5, 0.8333, 0.361], ["H", 0.6667, 0.6667, 0.361], ["H", 0.6667, 0.1667, 0.361], ["H", 0.8333, 0.5, 0.361], ["H", 0.0, 0.8333, 0.361], ["H", 1.0, 0.3333, 0.361], ["Ga", 0.0043, 0.5028, 0.9995], ["Ga", 0.1686, 0.8346, 0.0019], ["Ga", 0.0053, 0.002, 0.0012], ["Ga", 0.172, 0.338, 0.9996], ["Ga", 0.3403, 0.6712, 0.9983], ["Ga", 0.3365, 0.1686, 0.0021], ["Ga", 0.5072, 0.5004, 0.9987], ["Ga", 0.6693, 0.8338, 0.0009], ["Ga", 0.5037, 0.0006, 0.0008], ["Ga", 0.6667, 0.3304, 0.0015], ["Ga", 0.8368, 0.6651, 0.9993], ["Ga", 0.8362, 0.1702, 0.9998], ["N", 0.1717, 0.6683, 0.0141], ["N", 0.3354, 0.0004, 0.015], ["N", 0.1692, 0.1708, 0.0149], ["N", 0.3409, 0.5047, 0.0134], ["N", 0.5026, 0.8338, 0.0148], ["N", 0.5023, 0.3342, 0.0156], ["N", 0.6714, 0.6666, 0.0139], ["N", 0.8378, 0.0027, 0.0148], ["N", 0.6694, 0.166, 0.0152], ["N", 0.8365, 0.4986, 0.0143], ["N", 0.0002, 0.8324, 0.0149], ["N", 0.0048, 0.3374, 0.0137], ["Ga", 0.1677, 0.6665, 0.0583], ["Ga", 0.3339, 0.0001, 0.0589], ["Ga", 0.1668, 0.1675, 0.0588], ["Ga", 0.335, 0.5011, 0.0578], ["Ga", 0.5, 0.833, 0.0585], ["Ga", 0.5005, 0.334, 0.059], ["Ga", 0.6672, 0.6663, 0.0581], ["Ga", 0.8338, 0.0005, 0.0585], ["Ga", 0.6672, 0.1665, 0.0588], ["Ga", 0.8341, 0.5, 0.0584], ["Ga", 0.9994, 0.8329, 0.0588], ["Ga", 0.0007, 0.3339, 0.0581], ["N", 0.0, 0.5, 0.073], ["N", 0.1667, 0.8333, 0.073], ["N", 0.0, 0.0, 0.073], ["N", 0.1667, 0.3333, 0.073], ["N", 0.3333, 0.6667, 0.073], ["N", 0.3333, 0.1667, 0.073], ["N", 0.5, 0.5, 0.073], ["N", 0.6667, 0.8333, 0.073], ["N", 0.5, 0.0, 0.073], ["N", 0.6667, 0.3333, 0.073], ["N", 0.8333, 0.6667, 0.073], ["N", 0.8333, 0.1667, 0.073], ["Ga", 0.0, 0.5, 0.1171], ["Ga", 0.1667, 0.8333, 0.1171], ["Ga", 0.0, 0.0, 0.1171], ["Ga", 0.1667, 0.3333, 0.1171], ["Ga", 0.3333, 0.6667, 0.1171], ["Ga", 0.3333, 0.1667, 0.1171], ["Ga", 0.5, 0.5, 0.1171], ["Ga", 0.6667, 0.8333, 0.1171], ["Ga", 0.5, 0.0, 0.1171], ["Ga", 0.6667, 0.3333, 0.1171], ["Ga", 0.8333, 0.6667, 0.1171], ["Ga", 0.8333, 0.1667, 0.1171], ["N", 0.1667, 0.6667, 0.1316], ["N", 0.3333, 1.0, 0.1316], ["N", 0.1667, 0.1667, 0.1316], ["N", 0.3333, 0.5, 0.1316], ["N", 0.5, 0.8333, 0.1316], ["N", 0.5, 0.3333, 0.1316], ["N", 0.6667, 0.6667, 0.1316], ["N", 0.8333, 1.0, 0.1316], ["N", 0.6667, 0.1667, 0.1316], ["N", 0.8333, 0.5, 0.1316], ["N", 0.0, 0.8333, 0.1316], ["N", 1.0, 0.3333, 0.1316], ["Ga", 0.1667, 0.6667, 0.1757], ["Ga", 0.3333, 1.0, 0.1757], ["Ga", 0.1667, 0.1667, 0.1757], ["Ga", 0.3333, 0.5, 0.1757], ["Ga", 0.5, 0.8333, 0.1757], ["Ga", 0.5, 0.3333, 0.1757], ["Ga", 0.6667, 0.6667, 0.1757], ["Ga", 0.8333, 1.0, 0.1757], ["Ga", 0.6667, 0.1667, 0.1757], ["Ga", 0.8333, 0.5, 0.1757], ["Ga", 0.0, 0.8333, 0.1757], ["Ga", 1.0, 0.3333, 0.1757], ["N", 0.0, 0.5, 0.1901], ["N", 0.1667, 0.8333, 0.1901], ["N", 0.0, 0.0, 0.1901], ["N", 0.1667, 0.3333, 0.1901], ["N", 0.3333, 0.6667, 0.1901], ["N", 0.3333, 0.1667, 0.1901], ["N", 0.5, 0.5, 0.1901], ["N", 0.6667, 0.8333, 0.1901], ["N", 0.5, 0.0, 0.1901], ["N", 0.6667, 0.3333, 0.1901], ["N", 0.8333, 0.6667, 0.1901], ["N", 0.8333, 0.1667, 0.1901], ["Ga", 0.0, 0.5, 0.2343], ["Ga", 0.1667, 0.8333, 0.2343], ["Ga", 0.0, 0.0, 0.2343], ["Ga", 0.1667, 0.3333, 0.2343], ["Ga", 0.3333, 0.6667, 0.2343], ["Ga", 0.3333, 0.1667, 0.2343], ["Ga", 0.5, 0.5, 0.2343], ["Ga", 0.6667, 0.8333, 0.2343], ["Ga", 0.5, 0.0, 0.2343], ["Ga", 0.6667, 0.3333, 0.2343], ["Ga", 0.8333, 0.6667, 0.2343], ["Ga", 0.8333, 0.1667, 0.2343], ["N", 0.1667, 0.6667, 0.2487], ["N", 0.3333, 1.0, 0.2487], ["N", 0.1667, 0.1667, 0.2487], ["N", 0.3333, 0.5, 0.2487], ["N", 0.5, 0.8333, 0.2487], ["N", 0.5, 0.3333, 0.2487], ["N", 0.6667, 0.6667, 0.2487], ["N", 0.8333, 1.0, 0.2487], ["N", 0.6667, 0.1667, 0.2487], ["N", 0.8333, 0.5, 0.2487], ["N", 0.0, 0.8333, 0.2487], ["N", 1.0, 0.3333, 0.2487], ["H", 0.3333, 1.0, 0.2717], ["H", 0.1667, 0.1667, 0.2717], ["H", 0.3333, 0.5, 0.2717], ["H", 0.5, 0.8333, 0.2717], ["H", 0.6667, 0.6667, 0.2717], ["H", 0.6667, 0.1667, 0.2717], ["H", 0.8333, 0.5, 0.2717], ["H", 0.0, 0.8333, 0.2717], ["H", 1.0, 0.3333, 0.2717], ["O", 0.6496, 0.8585, 0.6748], ["O", 0.2, 0.3709, 0.9579], ["O", 0.1698, 0.8304, 0.6718], ["Hf", 0.9896, 0.6746, 0.8167], ["Nb", 0.0281, 0.6819, 0.9323], ["O", 0.7783, 0.5437, 0.7962], ["O", 0.2074, 0.775, 0.8144], ["O", 0.6819, 0.7676, 0.8514], ["O", 0.3417, 0.4884, 0.9061], ["O", 0.2038, 0.3825, 0.7275], ["O", 0.1968, 0.1719, 0.9099], ["O", 0.9908, 0.8638, 0.7933], ["O", 0.9169, 0.769, 0.8456], ["Hf", 0.233, 0.7783, 0.7634], ["O", 0.322, 0.6995, 0.674], ["O", 0.1442, 0.8358, 0.9599], ["O", 0.3454, 0.687, 0.956], ["O", 0.9461, 0.5198, 0.8432], ["Hf", 0.1876, 0.5095, 0.9291], ["Hf", 0.2854, 0.9935, 0.7025], ["O", 0.7871, 0.1915, 0.8609], ["Nb", 0.8317, 0.9589, 0.708], ["O", 0.5399, 0.4741, 0.8433], ["O", 0.8339, 0.1904, 0.676], ["O", 0.6535, 0.3152, 0.9603], ["Hf", 0.6985, 0.9888, 0.8686], ["O", 0.682, 0.8463, 0.9599], ["O", 0.1423, 0.1663, 0.7842], ["Hf", 0.838, 0.7647, 0.8858], ["O", 0.4702, 0.1713, 0.7167], ["O", 0.8812, 0.5906, 0.9025], ["Hf", 0.8368, 0.8817, 0.8186], ["Hf", 0.379, 0.7593, 0.8233], ["Hf", 0.3107, 0.2994, 0.7018], ["O", 0.5849, 0.0481, 0.7795], ["O", 0.9588, 0.9721, 0.7378], ["O", 0.8148, 0.9293, 0.9], ["O", 0.7335, 0.5123, 0.7325], ["O", 0.755, 0.7679, 0.718], ["O", 0.0384, 0.406, 0.9003], ["O", 0.1315, 0.8055, 0.7266], ["O", 0.7255, 0.3311, 0.9061], ["O", 0.0088, 0.0039, 0.9589], ["O", 0.7588, 0.6159, 0.6733], ["Hf", 0.6483, 0.1769, 0.6968], ["O", 0.487, 0.0007, 0.6751], ["O", 0.4564, 0.4283, 0.7315], ["O", 0.2591, 0.6522, 0.7301], ["Hf", 0.6856, 0.4771, 0.9295], ["O", 0.0403, 0.4881, 0.6702], ["Hf", 0.186, 0.0149, 0.9309], ["Nb", 0.5802, 0.464, 0.804], ["O", 0.9476, 0.9915, 0.675], ["O", 0.4942, 0.7735, 0.8938], ["O", 0.6684, 0.3255, 0.6723], ["O", 0.6694, 0.9883, 0.7233], ["O", 0.8474, 0.6336, 0.9577], ["O", 0.1954, 0.7001, 0.9129], ["O", 0.5464, 0.9207, 0.838], ["O", 0.3994, 0.9214, 0.7306], ["O", 0.03, 0.6218, 0.774], ["Hf", 0.4181, 0.85, 0.9248], ["O", 0.8833, 0.0268, 0.845], ["O", 0.5006, 0.0001, 0.9595], ["O", 0.3696, 0.7091, 0.7799], ["O", 0.9116, 0.1676, 0.7306], ["O", 0.2791, 0.9879, 0.7723], ["O", 0.5111, 0.284, 0.7887], ["Hf", 0.3676, 0.5465, 0.7498], ["O", 0.1575, 0.3064, 0.6737], ["O", 0.2184, 0.1093, 0.7257], ["O", 0.8641, 0.2966, 0.7821], ["Hf", 0.4841, 0.8254, 0.703], ["O", 0.3541, 0.9987, 0.9143], ["Nb", 0.644, 0.5772, 0.7072], ["Hf", 0.3461, 0.3355, 0.9319], ["O", 0.5241, 0.4795, 0.9577], ["O", 0.5034, 0.6676, 0.7201], ["Hf", 0.8792, 0.3786, 0.8764], ["Hf", 0.4813, 0.1287, 0.7607], ["Nb", 0.108, 0.0171, 0.7652], ["O", 0.476, 0.4632, 0.6758], ["O", 0.5015, 0.5542, 0.7844], ["Hf", 0.5576, 0.1639, 0.9273], ["O", 0.3216, 0.1668, 0.9607], ["O", 0.7922, 0.9794, 0.7849], ["O", 0.024, 0.8455, 0.9101], ["O", 0.3035, 0.1447, 0.6717], ["Hf", 0.8393, 0.0028, 0.9419], ["Hf", 0.1349, 0.6567, 0.6975], ["Hf", 0.4939, 0.6087, 0.8738], ["O", 0.6547, 0.6094, 0.9012], ["Hf", 0.8501, 0.4521, 0.7576], ["O", 0.7019, 0.2473, 0.7398], ["Hf", 0.0196, 0.3273, 0.702], ["Nb", 0.7713, 0.1177, 0.7655], ["O", 0.9799, 0.4703, 0.7236], ["O", 0.6142, 0.0314, 0.9077], ["O", 0.4962, 0.3097, 0.913], ["O", 0.8435, 0.1671, 0.9587], ["O", 0.3562, 0.5972, 0.8437], ["O", 0.0359, 0.5351, 0.9569]]}, "structure_after_r2scan": {"lattice_angstrom": [[9.567, 5.524, 0.0], [-9.567, 5.524, 0.0], [0.0, 0.0, 44.342]], "sites_fractional": [["Ga", 0.0001, 0.4965, 0.6303], ["Ga", 0.1634, 0.8329, 0.6305], ["Ga", 0.9927, 0.9996, 0.6339], ["Ga", 0.1636, 0.3296, 0.6321], ["Ga", 0.3288, 0.6687, 0.6327], ["Ga", 0.3296, 0.1646, 0.6309], ["Ga", 0.4963, 0.497, 0.6343], ["Ga", 0.6626, 0.8356, 0.6338], ["Ga", 0.4957, 0.9986, 0.6321], ["Ga", 0.665, 0.3348, 0.6317], ["Ga", 0.8229, 0.6612, 0.634], ["Ga", 0.8315, 0.1683, 0.6335], ["N", 0.1638, 0.6667, 0.6169], ["N", 0.3312, 0.999, 0.6172], ["N", 0.1605, 0.1619, 0.6178], ["N", 0.3303, 0.5005, 0.6196], ["N", 0.4962, 0.8331, 0.6182], ["N", 0.4971, 0.3331, 0.6179], ["N", 0.6596, 0.6666, 0.619], ["N", 0.8286, 0.001, 0.6185], ["N", 0.664, 0.1652, 0.6183], ["N", 0.8337, 0.5011, 0.6183], ["N", 0.9918, 0.8309, 0.6199], ["N", 0.9978, 0.3289, 0.6173], ["Ga", 0.1669, 0.6667, 0.5735], ["Ga", 0.3338, 0.0001, 0.5737], ["Ga", 0.1652, 0.1656, 0.5741], ["Ga", 0.3334, 0.5003, 0.5749], ["Ga", 0.4999, 0.8334, 0.5744], ["Ga", 0.4998, 0.3338, 0.5741], ["Ga", 0.6653, 0.6668, 0.5749], ["Ga", 0.8326, 0.0003, 0.5747], ["Ga", 0.6667, 0.1662, 0.5744], ["Ga", 0.8335, 0.5007, 0.5742], ["Ga", 0.9981, 0.833, 0.5749], ["Ga", 0.9995, 0.332, 0.5738], ["N", 0.0, 0.5, 0.5597], ["N", 0.1667, 0.8333, 0.5597], ["N", 0.0, 0.0, 0.5597], ["N", 0.1667, 0.3333, 0.5597], ["N", 0.3333, 0.6667, 0.5597], ["N", 0.3333, 0.1667, 0.5597], ["N", 0.5, 0.5, 0.5597], ["N", 0.6667, 0.8333, 0.5597], ["N", 0.5, 0.0, 0.5597], ["N", 0.6667, 0.3333, 0.5597], ["N", 0.8333, 0.6667, 0.5597], ["N", 0.8333, 0.1667, 0.5597], ["Ga", 0.0, 0.5, 0.5156], ["Ga", 0.1667, 0.8333, 0.5156], ["Ga", 0.0, 0.0, 0.5156], ["Ga", 0.1667, 0.3333, 0.5156], ["Ga", 0.3333, 0.6667, 0.5156], ["Ga", 0.3333, 0.1667, 0.5156], ["Ga", 0.5, 0.5, 0.5156], ["Ga", 0.6667, 0.8333, 0.5156], ["Ga", 0.5, 0.0, 0.5156], ["Ga", 0.6667, 0.3333, 0.5156], ["Ga", 0.8333, 0.6667, 0.5156], ["Ga", 0.8333, 0.1667, 0.5156], ["N", 0.1667, 0.6667, 0.5012], ["N", 0.3333, 1.0, 0.5012], ["N", 0.1667, 0.1667, 0.5012], ["N", 0.3333, 0.5, 0.5012], ["N", 0.5, 0.8333, 0.5012], ["N", 0.5, 0.3333, 0.5012], ["N", 0.6667, 0.6667, 0.5012], ["N", 0.8333, 1.0, 0.5012], ["N", 0.6667, 0.1667, 0.5012], ["N", 0.8333, 0.5, 0.5012], ["N", 0.0, 0.8333, 0.5012], ["N", 1.0, 0.3333, 0.5012], ["Ga", 0.1667, 0.6667, 0.457], ["Ga", 0.3333, 1.0, 0.457], ["Ga", 0.1667, 0.1667, 0.457], ["Ga", 0.3333, 0.5, 0.457], ["Ga", 0.5, 0.8333, 0.457], ["Ga", 0.5, 0.3333, 0.457], ["Ga", 0.6667, 0.6667, 0.457], ["Ga", 0.8333, 1.0, 0.457], ["Ga", 0.6667, 0.1667, 0.457], ["Ga", 0.8333, 0.5, 0.457], ["Ga", 0.0, 0.8333, 0.457], ["Ga", 1.0, 0.3333, 0.457], ["N", 0.0, 0.5, 0.4426], ["N", 0.1667, 0.8333, 0.4426], ["N", 0.0, 0.0, 0.4426], ["N", 0.1667, 0.3333, 0.4426], ["N", 0.3333, 0.6667, 0.4426], ["N", 0.3333, 0.1667, 0.4426], ["N", 0.5, 0.5, 0.4426], ["N", 0.6667, 0.8333, 0.4426], ["N", 0.5, 0.0, 0.4426], ["N", 0.6667, 0.3333, 0.4426], ["N", 0.8333, 0.6667, 0.4426], ["N", 0.8333, 0.1667, 0.4426], ["Ga", 0.0, 0.5, 0.3985], ["Ga", 0.1667, 0.8333, 0.3985], ["Ga", 0.0, 0.0, 0.3985], ["Ga", 0.1667, 0.3333, 0.3985], ["Ga", 0.3333, 0.6667, 0.3985], ["Ga", 0.3333, 0.1667, 0.3985], ["Ga", 0.5, 0.5, 0.3985], ["Ga", 0.6667, 0.8333, 0.3985], ["Ga", 0.5, 0.0, 0.3985], ["Ga", 0.6667, 0.3333, 0.3985], ["Ga", 0.8333, 0.6667, 0.3985], ["Ga", 0.8333, 0.1667, 0.3985], ["N", 0.1667, 0.6667, 0.384], ["N", 0.3333, 1.0, 0.384], ["N", 0.1667, 0.1667, 0.384], ["N", 0.3333, 0.5, 0.384], ["N", 0.5, 0.8333, 0.384], ["N", 0.5, 0.3333, 0.384], ["N", 0.6667, 0.6667, 0.384], ["N", 0.8333, 1.0, 0.384], ["N", 0.6667, 0.1667, 0.384], ["N", 0.8333, 0.5, 0.384], ["N", 0.0, 0.8333, 0.384], ["N", 1.0, 0.3333, 0.384], ["H", 0.3333, 1.0, 0.361], ["H", 0.1667, 0.1667, 0.361], ["H", 0.3333, 0.5, 0.361], ["H", 0.5, 0.8333, 0.361], ["H", 0.6667, 0.6667, 0.361], ["H", 0.6667, 0.1667, 0.361], ["H", 0.8333, 0.5, 0.361], ["H", 0.0, 0.8333, 0.361], ["H", 1.0, 0.3333, 0.361], ["Ga", 0.0052, 0.5029, 0.9995], ["Ga", 0.1692, 0.8346, 0.0018], ["Ga", 0.0051, 0.0018, 0.0009], ["Ga", 0.1725, 0.3378, 0.9996], ["Ga", 0.341, 0.6711, 0.9985], ["Ga", 0.3368, 0.1685, 0.0021], ["Ga", 0.5077, 0.5001, 0.9986], ["Ga", 0.6696, 0.8338, 0.0009], ["Ga", 0.5045, 0.0007, 0.0009], ["Ga", 0.6675, 0.3305, 0.0014], ["Ga", 0.8376, 0.6647, 0.9992], ["Ga", 0.8368, 0.1705, 0.9999], ["N", 0.1725, 0.6686, 0.0142], ["N", 0.336, 0.0005, 0.0149], ["N", 0.1693, 0.1705, 0.0148], ["N", 0.3416, 0.5045, 0.0134], ["N", 0.5032, 0.8339, 0.0149], ["N", 0.5029, 0.3341, 0.0155], ["N", 0.6722, 0.6665, 0.0137], ["N", 0.8382, 0.0027, 0.0148], ["N", 0.67, 0.1663, 0.0153], ["N", 0.8373, 0.4986, 0.0143], ["N", 0.0007, 0.8326, 0.0147], ["N", 0.0058, 0.3376, 0.0137], ["Ga", 0.1678, 0.6666, 0.0583], ["Ga", 0.3339, 0.0001, 0.0589], ["Ga", 0.1667, 0.1675, 0.0587], ["Ga", 0.335, 0.5011, 0.0577], ["Ga", 0.5, 0.833, 0.0586], ["Ga", 0.5005, 0.334, 0.0589], ["Ga", 0.6673, 0.6662, 0.058], ["Ga", 0.8339, 0.0006, 0.0585], ["Ga", 0.6672, 0.1665, 0.0588], ["Ga", 0.8341, 0.5, 0.0583], ["Ga", 0.9993, 0.8329, 0.0587], ["Ga", 0.0008, 0.3339, 0.0581], ["N", 0.0, 0.5, 0.073], ["N", 0.1667, 0.8333, 0.073], ["N", 0.0, 0.0, 0.073], ["N", 0.1667, 0.3333, 0.073], ["N", 0.3333, 0.6667, 0.073], ["N", 0.3333, 0.1667, 0.073], ["N", 0.5, 0.5, 0.073], ["N", 0.6667, 0.8333, 0.073], ["N", 0.5, 0.0, 0.073], ["N", 0.6667, 0.3333, 0.073], ["N", 0.8333, 0.6667, 0.073], ["N", 0.8333, 0.1667, 0.073], ["Ga", 0.0, 0.5, 0.1171], ["Ga", 0.1667, 0.8333, 0.1171], ["Ga", 0.0, 0.0, 0.1171], ["Ga", 0.1667, 0.3333, 0.1171], ["Ga", 0.3333, 0.6667, 0.1171], ["Ga", 0.3333, 0.1667, 0.1171], ["Ga", 0.5, 0.5, 0.1171], ["Ga", 0.6667, 0.8333, 0.1171], ["Ga", 0.5, 0.0, 0.1171], ["Ga", 0.6667, 0.3333, 0.1171], ["Ga", 0.8333, 0.6667, 0.1171], ["Ga", 0.8333, 0.1667, 0.1171], ["N", 0.1667, 0.6667, 0.1316], ["N", 0.3333, 1.0, 0.1316], ["N", 0.1667, 0.1667, 0.1316], ["N", 0.3333, 0.5, 0.1316], ["N", 0.5, 0.8333, 0.1316], ["N", 0.5, 0.3333, 0.1316], ["N", 0.6667, 0.6667, 0.1316], ["N", 0.8333, 1.0, 0.1316], ["N", 0.6667, 0.1667, 0.1316], ["N", 0.8333, 0.5, 0.1316], ["N", 0.0, 0.8333, 0.1316], ["N", 1.0, 0.3333, 0.1316], ["Ga", 0.1667, 0.6667, 0.1757], ["Ga", 0.3333, 1.0, 0.1757], ["Ga", 0.1667, 0.1667, 0.1757], ["Ga", 0.3333, 0.5, 0.1757], ["Ga", 0.5, 0.8333, 0.1757], ["Ga", 0.5, 0.3333, 0.1757], ["Ga", 0.6667, 0.6667, 0.1757], ["Ga", 0.8333, 1.0, 0.1757], ["Ga", 0.6667, 0.1667, 0.1757], ["Ga", 0.8333, 0.5, 0.1757], ["Ga", 0.0, 0.8333, 0.1757], ["Ga", 1.0, 0.3333, 0.1757], ["N", 0.0, 0.5, 0.1901], ["N", 0.1667, 0.8333, 0.1901], ["N", 0.0, 0.0, 0.1901], ["N", 0.1667, 0.3333, 0.1901], ["N", 0.3333, 0.6667, 0.1901], ["N", 0.3333, 0.1667, 0.1901], ["N", 0.5, 0.5, 0.1901], ["N", 0.6667, 0.8333, 0.1901], ["N", 0.5, 0.0, 0.1901], ["N", 0.6667, 0.3333, 0.1901], ["N", 0.8333, 0.6667, 0.1901], ["N", 0.8333, 0.1667, 0.1901], ["Ga", 0.0, 0.5, 0.2343], ["Ga", 0.1667, 0.8333, 0.2343], ["Ga", 0.0, 0.0, 0.2343], ["Ga", 0.1667, 0.3333, 0.2343], ["Ga", 0.3333, 0.6667, 0.2343], ["Ga", 0.3333, 0.1667, 0.2343], ["Ga", 0.5, 0.5, 0.2343], ["Ga", 0.6667, 0.8333, 0.2343], ["Ga", 0.5, 0.0, 0.2343], ["Ga", 0.6667, 0.3333, 0.2343], ["Ga", 0.8333, 0.6667, 0.2343], ["Ga", 0.8333, 0.1667, 0.2343], ["N", 0.1667, 0.6667, 0.2487], ["N", 0.3333, 1.0, 0.2487], ["N", 0.1667, 0.1667, 0.2487], ["N", 0.3333, 0.5, 0.2487], ["N", 0.5, 0.8333, 0.2487], ["N", 0.5, 0.3333, 0.2487], ["N", 0.6667, 0.6667, 0.2487], ["N", 0.8333, 1.0, 0.2487], ["N", 0.6667, 0.1667, 0.2487], ["N", 0.8333, 0.5, 0.2487], ["N", 0.0, 0.8333, 0.2487], ["N", 1.0, 0.3333, 0.2487], ["H", 0.3333, 1.0, 0.2717], ["H", 0.1667, 0.1667, 0.2717], ["H", 0.3333, 0.5, 0.2717], ["H", 0.5, 0.8333, 0.2717], ["H", 0.6667, 0.6667, 0.2717], ["H", 0.6667, 0.1667, 0.2717], ["H", 0.8333, 0.5, 0.2717], ["H", 0.0, 0.8333, 0.2717], ["H", 1.0, 0.3333, 0.2717], ["O", 0.6525, 0.8589, 0.6749], ["O", 0.201, 0.3696, 0.9579], ["O", 0.174, 0.8323, 0.6719], ["Hf", 0.9939, 0.676, 0.8167], ["Nb", 0.0297, 0.6799, 0.9323], ["O", 0.7833, 0.5442, 0.7964], ["O", 0.2118, 0.7766, 0.8146], ["O", 0.6846, 0.768, 0.8517], ["O", 0.3432, 0.4865, 0.906], ["O", 0.2089, 0.3855, 0.7275], ["O", 0.2003, 0.1704, 0.9093], ["O", 0.996, 0.8668, 0.7936], ["O", 0.9181, 0.7674, 0.8455], ["Hf", 0.2382, 0.7813, 0.7637], ["O", 0.327, 0.7024, 0.6741], ["O", 0.1458, 0.8354, 0.9599], ["O", 0.3476, 0.6866, 0.9563], ["O", 0.952, 0.5217, 0.8432], ["Hf", 0.1911, 0.509, 0.929], ["Hf", 0.2896, 0.9962, 0.7026], ["O", 0.7911, 0.192, 0.8615], ["Nb", 0.8365, 0.9599, 0.7084], ["O", 0.5451, 0.4752, 0.8437], ["O", 0.8375, 0.1938, 0.6759], ["O", 0.6547, 0.3144, 0.9604], ["Hf", 0.7029, 0.9891, 0.8686], ["O", 0.6826, 0.8472, 0.96], ["O", 0.1455, 0.1677, 0.7844], ["Hf", 0.8408, 0.7653, 0.8856], ["O", 0.4748, 0.174, 0.7168], ["O", 0.8851, 0.5888, 0.9024], ["Hf", 0.8395, 0.8813, 0.8185], ["Hf", 0.3829, 0.7607, 0.8235], ["Hf", 0.3152, 0.3021, 0.7021], ["O", 0.5909, 0.0522, 0.7795], ["O", 0.9642, 0.9737, 0.7378], ["O", 0.8178, 0.9292, 0.9], ["O", 0.7375, 0.5136, 0.7325], ["O", 0.7584, 0.7693, 0.7187], ["O", 0.0401, 0.4065, 0.9008], ["O", 0.1375, 0.8087, 0.7269], ["O", 0.7276, 0.3311, 0.9059], ["O", 0.007, 0.003, 0.9586], ["O", 0.7641, 0.6203, 0.6736], ["Hf", 0.6523, 0.1802, 0.6967], ["O", 0.4922, 0.0038, 0.6751], ["O", 0.4613, 0.4307, 0.7316], ["O", 0.2656, 0.6561, 0.7303], ["Hf", 0.6876, 0.4758, 0.9292], ["O", 0.0438, 0.4914, 0.6704], ["Hf", 0.1879, 0.0136, 0.9304], ["Nb", 0.5853, 0.4661, 0.8044], ["O", 0.9512, 0.9937, 0.6751], ["O", 0.4949, 0.7714, 0.894], ["O", 0.6713, 0.3283, 0.6724], ["O", 0.6746, 0.9893, 0.7235], ["O", 0.8492, 0.6326, 0.9577], ["O", 0.1978, 0.6995, 0.9132], ["O", 0.5509, 0.9213, 0.8383], ["O", 0.4043, 0.9247, 0.7305], ["O", 0.0349, 0.6255, 0.7738], ["Hf", 0.4214, 0.8496, 0.9251], ["O", 0.8875, 0.0256, 0.8449], ["O", 0.5029, 0.0001, 0.9597], ["O", 0.3755, 0.7119, 0.7802], ["O", 0.9164, 0.1698, 0.7304], ["O", 0.2848, 0.9908, 0.7725], ["O", 0.5161, 0.286, 0.7891], ["Hf", 0.3721, 0.5487, 0.7502], ["O", 0.1605, 0.3076, 0.6737], ["O", 0.2247, 0.1128, 0.7261], ["O", 0.8708, 0.3006, 0.7822], ["Hf", 0.4892, 0.8279, 0.7035], ["O", 0.3572, 0.9981, 0.9145], ["Nb", 0.6479, 0.5794, 0.7074], ["Hf", 0.3474, 0.3335, 0.9317], ["O", 0.5251, 0.4783, 0.9577], ["O", 0.5081, 0.67, 0.7206], ["Hf", 0.8827, 0.3801, 0.8763], ["Hf", 0.4874, 0.1332, 0.7609], ["Nb", 0.1138, 0.0196, 0.7655], ["O", 0.4794, 0.4657, 0.6758], ["O", 0.5052, 0.5549, 0.7847], ["Hf", 0.5617, 0.1634, 0.9271], ["O", 0.3198, 0.165, 0.9609], ["O", 0.7969, 0.9823, 0.7848], ["O", 0.0257, 0.8439, 0.9102], ["O", 0.3072, 0.147, 0.6718], ["Hf", 0.8384, 0.0035, 0.9416], ["Hf", 0.1404, 0.6595, 0.6979], ["Hf", 0.4964, 0.6085, 0.8738], ["O", 0.6585, 0.6098, 0.9011], ["Hf", 0.8559, 0.4548, 0.7577], ["O", 0.7072, 0.2499, 0.7397], ["Hf", 0.024, 0.3295, 0.7023], ["Nb", 0.7772, 0.1213, 0.7657], ["O", 0.9866, 0.4733, 0.724], ["O", 0.6188, 0.0296, 0.9083], ["O", 0.4983, 0.3081, 0.9133], ["O", 0.8438, 0.1677, 0.9588], ["O", 0.3609, 0.5983, 0.8435], ["O", 0.0381, 0.5341, 0.9572]]}, "definitions": "The barrier for holes is the channel's valence edge less the insulator's, and that for electrons is the insulator's conduction edge less the channel's. By our own rule, the glass's valence edge passes over one filled level for every 20 anions, which in oxides usually puts it 0.2 to 0.7 eV under the highest, and with nitrogen can put it further. Its conduction edge passes over up to as many empty levels that are spread over fewer than ten atoms.", "run_times": ["r²SCAN and HSE06 on the channel's crystal (4 atoms): 11 s on 16 vCPUs (Intel Xeon).", "melt, quench and vibrations of the glass with PET-MAD, 6 runs (93 atoms): 2,270 to 2,633 s each on 4 vCPUs (AMD EPYC).", "r²SCAN relaxation of the glass in the DFT code, 6 runs (93 atoms): 191 to 855 s each on 16 vCPUs (AMD EPYC, Intel Xeon).", "levels of the glass in the DFT code, once with HSE06 and twice with dielectric-dependent PBE0, 6 runs (93 atoms): 351 to 581 s each on 16 vCPUs (AMD EPYC).", "melt and quench of the insulator on the channel with PET-MAD, 10 runs (270 atoms): 647 to 4,005 s each on 16 vCPUs (AMD EPYC, Intel Xeon).", "r²SCAN relaxation of the stack in the DFT code, 10 runs (360 atoms): 388 to 1,574 s each on 16 vCPUs (AMD EPYC, Intel Xeon)."]}